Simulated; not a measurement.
{"formula": "Ba3TiAs4", "space_group": "Pnma", "property": "orbital make-up of the electronic states", "method": {"name": "r²SCAN+rVV10, with Löwdin's projections of the states", "program": "our DFT code", "known_error": "In our tests on 61 crystals, our DFT code and VASP agreed within 0.05 eV on a centre and 1 point on a share nine times in ten, but another choice of orbitals often changes a share by 10 to 60% of itself, and typically moves a centre by 0.1 eV, or by 0.3 for an early metal's d and 0.7 for a metal's p."}, "notes": ["Our DFT code projects the states on free atoms' orbitals, made orthogonal by Löwdin's method, and our own script averages over energy, so counts and shares are approximate.", "A shell's centre is the mean energy of the middle 80% of its filled states, over all its element's atoms, and its marks are the means around their 10% and 90% points. Its count includes its share of the bonds, so a formally empty shell has one too.", "Energies are from the valence-band top, and states are counted down to −17 eV. A shell may have gaps between its marks, so its centre is a mean and needn't be a level. Weight in a distant band can pull a mark far out, and the centre too.", "The shares of the highest filled and the lowest empty state are means over any states that are degenerate with them. Those within 0.3 eV can differ, since a flatter band nearby can outweigh that state.", "The rest of the states lies in shells that aren't named, such as most elements' outer s, or in no orbital, as between the atoms. Most metals' empty p shells aren't projected on, so their neighbours' counts and shares take in part of that weight.", "The empty d shell of Ba is projected on for the shares, and not for the counts.", "The d shell of Ba is wide enough to take in part of the neighbours' states, so its weight in the filled states can be too high.", "These states are calculated without spin–orbit coupling, which would split Ba 5p."], "caution": "The crystal's structure or ground state is in some doubt; see the notes after the results.", "values": {"filled_shells": {"Ba 5p": {"electrons_per_atom": 6.0, "centre_eV": -13.06, "lower_mark_eV": -13.4, "upper_mark_eV": -12.3}, "Ti 3d": {"electrons_per_atom": 2.8, "centre_eV": -1.36, "lower_mark_eV": -4.5, "upper_mark_eV": -0.5}, "As 4s": {"electrons_per_atom": 1.7, "centre_eV": -9.59, "lower_mark_eV": -11.8, "upper_mark_eV": -8.3}, "As 4p": {"electrons_per_atom": 4.3, "centre_eV": -1.6, "lower_mark_eV": -3.7, "upper_mark_eV": -0.5}}, "shares_within_0.3_eV_of_the_valence_band_top_percent": {"As 4p": 67, "Ba 5d": 18, "Ti 3d": 11, "As 4s": 1, "the rest": 3}, "shares_within_0.3_eV_of_the_conduction_band_bottom_percent": {"Ti 3d": 49, "As 4p": 24, "Ba 5d": 18, "As 4s": 4, "the rest": 5}, "shares_of_the_highest_filled_state_percent": {"As 4p": 77, "Ba 5d": 12, "Ti 3d": 6, "As 4s": 1, "the rest": 4}, "shares_of_the_lowest_empty_state_percent": {"Ti 3d": 49, "Ba 5d": 24, "As 4p": 19, "As 4s": 3, "the rest": 5}}, "structure": {"cell": {"a": 8.833, "b": 11.028, "c": 10.052}, "sites": [["Ba", "4c", 0.1613, 0.25, 0.0906], ["Ba", "8d", 0.044, 0.5474, 0.3118], ["Ti", "4c", 0.2673, 0.25, 0.5386], ["As", "4c", 0.0298, 0.25, 0.4201], ["As", "4c", 0.2034, 0.25, 0.7682], ["As", "8d", 0.125, 0.5438, 0.9716]], "relaxed_in": "r²SCAN+rVV10", "starting_structure": "a calculated one from the Alexandria database"}, "ground_state": {"method": "r²SCAN+rVV10", "program": "our DFT code", "energy_above_hull_meV_per_atom": 26, "magnetic_order": "none"}, "notes_on_the_results": {"notes": ["The highest energy at which Ba 5p holds most of the states is −12.76 eV, and the next band begins 1.30 eV above that.", "The remaining notes are on the crystal's structure and ground state.", "At its size, the gap in r²SCAN+rVV10 is typically 20 to 40% too narrow, by our tests, and can be under half the real one."]}, "run_times": {"this_property": ["Our DFT code, r²SCAN+rVV10 single point with density of states, 2 runs (32 atoms, 36 k-points, 210-point k-mesh for the density of states): 2.7 to 3.2 min each on 16 vCPUs (Intel Xeon).", "Of these, the runs added for the analysis of the shells (methods run: r²SCAN+rVV10) used 51 vCPU-minutes.", "Of these, the runs added for the analysis of the band edges (methods run: r²SCAN+rVV10) used 44 vCPU-minutes.", "A calculation may also rest on runs that weren't added for it."]}}